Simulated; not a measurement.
{"formula": "MgMn5O8", "space_group": "I-4m2", "property": "infrared spectrum", "method": {"name": "r²SCAN+U (U = 1.7 eV on Mn), from the harmonic vibrations at Γ and the Born charges, with those charges from Berry phases, and with the electronic permittivity in HSE06", "program": "dft", "known_error": "In our tests of r²SCAN on 200 measured infrared and Raman lines of 41 crystals, half of the frequencies were within 1.6% and nine in ten within 7%, soft ones worst, but no intensity was compared with a measurement; none of those tests was on a magnet."}, "notes": ["In our tests HSE06's electronic permittivity was 5% below the measured one in MnO, and 7 to 25% below PBEsol+U's in four oxides.", "By symmetry, the optical modes are 6A1 + 3B1, seen in Raman spectra alone; 7B2 + 10E, seen in both Raman and infrared spectra; and 3A2, seen in neither.", "Only a few kinds of bond are examined in naming a mode's motion, so it may also stretch others.", "The magnetic order has less symmetry than the atoms, and the modes are averaged over its domains, so any splitting that it causes is left out.", "The lines are at their harmonic, transverse frequencies. Stability away from Γ wasn't calculated. Intensities are areas, averaged over directions and for a mole of the formula as it's written. A relative one has the largest as 100, and is null where symmetry forbids the line. Brackets give the direction of the field that is absorbed. Only the main shares of the kinetic energy are given.", "The remaining notes are on the crystal's structure and ground state.", "In our tests on oxides, the gap in r²SCAN with a U missed measured ones by 0.5 eV on average, and was about as often too wide as too narrow.", "r²SCAN+U can choose the wrong magnetic order, or give one to a crystal that really has none."], "caution": "The crystal's structure or ground state is in some doubt; see the notes after the results.", "structure": {"cell": {"a": 5.754, "c": 9.415}, "sites": [["Mg", "2a", 0, 0, 0], ["Mn", "2c", 0, 0.5, 0.25], ["Mn", "8i", 0.2512, 0, 0.3757], ["O", "8i", 0.2221, 0, 0.6172], ["O", "8i", 0.2741, 0, 0.129]], "relaxed_in": "r²SCAN+U (U = 1.7 eV on Mn)", "starting_structure": "a calculated one from the Materials Project"}, "values": {"infrared_active_lines": 17, "strongest_line_cm-1": 489, "its_intensity_km_per_mol": 4899, "total_intensity_km_per_mol": 9376, "highest_polar_longitudinal_frequency_cm-1": 728, "lines": [{"frequency_cm-1": 128, "symmetry": "E (⊥ c)", "relative_intensity": 0, "raman_active": true, "kinetic_energy": "Mn 81%, O 18%"}, {"frequency_cm-1": 165, "symmetry": "E (⊥ c)", "relative_intensity": 0, "raman_active": true, "kinetic_energy": "Mn 90%"}, {"frequency_cm-1": 189, "symmetry": "B2 (∥ c)", "relative_intensity": 0, "raman_active": true, "kinetic_energy": "Mn 88%"}, {"frequency_cm-1": 199, "symmetry": "A1", "relative_intensity": null, "raman_active": true, "kinetic_energy": "Mn 95%"}, {"frequency_cm-1": 218, "symmetry": "E (⊥ c)", "relative_intensity": 0, "raman_active": true, "kinetic_energy": "Mn 57%, O 26%, Mg 17%"}, {"frequency_cm-1": 224, "symmetry": "A2", "relative_intensity": null, "raman_active": false, "kinetic_energy": "Mn 81%, O 19%"}, {"frequency_cm-1": 228, "symmetry": "B2 (∥ c)", "relative_intensity": 6, "raman_active": true, "kinetic_energy": "O 40%, Mg 35%, Mn 26%"}, {"frequency_cm-1": 265, "symmetry": "E (⊥ c)", "relative_intensity": 5, "raman_active": true, "kinetic_energy": "O 76%, Mg 16%"}, {"frequency_cm-1": 279, "symmetry": "B1", "relative_intensity": null, "raman_active": true, "kinetic_energy": "Mn 90%"}, {"frequency_cm-1": 299, "symmetry": "B2 (∥ c)", "relative_intensity": 25, "raman_active": true, "kinetic_energy": "O 66%, Mn 25%"}, {"frequency_cm-1": 305, "symmetry": "E (⊥ c)", "relative_intensity": 0, "raman_active": true, "kinetic_energy": "O 76%, Mg 19%"}, {"frequency_cm-1": 314, "symmetry": "A1", "relative_intensity": null, "raman_active": true, "kinetic_energy": "O 99%"}, {"frequency_cm-1": 366, "symmetry": "A2", "relative_intensity": null, "raman_active": false, "kinetic_energy": "O 100%", "motion": "stretches Mn–O"}, {"frequency_cm-1": 382, "symmetry": "B1", "relative_intensity": null, "raman_active": true, "kinetic_energy": "O 100%", "motion": "stretches Mn–O"}, {"frequency_cm-1": 386, "symmetry": "A1", "relative_intensity": null, "raman_active": true, "kinetic_energy": "Mn 50%, O 50%"}, {"frequency_cm-1": 388, "symmetry": "B2 (∥ c)", "relative_intensity": 2, "raman_active": true, "kinetic_energy": "O 52%, Mn 46%"}, {"frequency_cm-1": 397, "symmetry": "E (⊥ c)", "relative_intensity": 5, "raman_active": true, "kinetic_energy": "O 42%, Mn 30%, Mg 28%"}, {"frequency_cm-1": 424, "symmetry": "B2 (∥ c)", "relative_intensity": 7, "raman_active": true, "kinetic_energy": "Mg 44%, Mn 32%, O 24%", "motion": "stretches Mg–O"}, {"frequency_cm-1": 460, "symmetry": "A1", "relative_intensity": null, "raman_active": true, "kinetic_energy": "O 57%, Mn 43%"}, {"frequency_cm-1": 471, "symmetry": "A2", "relative_intensity": null, "raman_active": false, "kinetic_energy": "O 81%, Mn 19%", "motion": "stretches Mn–O"}, {"frequency_cm-1": 489, "symmetry": "E (⊥ c)", "relative_intensity": 100, "raman_active": true, "kinetic_energy": "O 68%, Mn 32%", "motion": "stretches Mn–O"}, {"frequency_cm-1": 501, "symmetry": "E (⊥ c)", "relative_intensity": 4, "raman_active": true, "kinetic_energy": "O 83%", "motion": "stretches Mn–O"}, {"frequency_cm-1": 520, "symmetry": "B1", "relative_intensity": null, "raman_active": true, "kinetic_energy": "O 90%", "motion": "stretches Mn–O"}, {"frequency_cm-1": 573, "symmetry": "E (⊥ c)", "relative_intensity": 0, "raman_active": true, "kinetic_energy": "O 100%", "motion": "stretches Mn–O"}, {"frequency_cm-1": 601, "symmetry": "B2 (∥ c)", "relative_intensity": 2, "raman_active": true, "kinetic_energy": "O 81%, Mn 18%", "motion": "stretches Mn–O"}, {"frequency_cm-1": 614, "symmetry": "E (⊥ c)", "relative_intensity": 32, "raman_active": true, "kinetic_energy": "O 72%, Mn 27%", "motion": "stretches Mn–O"}, {"frequency_cm-1": 628, "symmetry": "B2 (∥ c)", "relative_intensity": 0, "raman_active": true, "kinetic_energy": "O 95%", "motion": "stretches Mn–O"}, {"frequency_cm-1": 634, "symmetry": "A1", "relative_intensity": null, "raman_active": true, "kinetic_energy": "O 88%", "motion": "stretches Mn–O"}, {"frequency_cm-1": 656, "symmetry": "A1", "relative_intensity": null, "raman_active": true, "kinetic_energy": "O 100%", "motion": "stretches Mn–O"}]}, "ground_state": {"method": "r²SCAN+U", "program": "dft", "energy_above_hull_meV_per_atom": 2, "magnetic_order": "ferrimagnetic", "kind_of_order_is_decided_in_this_method": false}, "notes_on_the_results": {"notes": ["The Born charges, as means over directions and each element's atoms, are 2.28 for Mg, 2.82 for Mn and −2.04 for O. A line's dipole needn't follow from the mean Born charges, since their principal values run from 2.02 to 4.60 for Mn and from −2.66 to −1.67 for O.", "The remaining notes are on the crystal's structure and ground state.", "The magnetic order is undecided, since most of the net moment is that of Mn spins, alone or in chains or layers, on which the other spins' couplings largely cancel, and no order was obtained that differs only in that these alternate.", "In its magnetic order, a distortion strains the crystal by up to 0.4% and shifts atoms by up to 0.01 Å, which is averaged out in the structure that is given."]}, "run_times": {"this_property": ["r²SCAN+U finite-difference Γ-point phonons with their ground state (14 atoms, 144 k-points, spin-polarised): 18 min on 16 vCPUs (Intel Xeon).", "r²SCAN+U single point with Berry-phase polarisation, 43 runs (14 atoms, 7×7×7 k-mesh, spin-polarised): 24 to 62 s each on 16 vCPUs, summing to 25 min.", "HSE06 single point (14 atoms, 60 k-points, spin-polarised): 2.6 min on 16 vCPUs (AMD EPYC).", "HSE06 DFPT permittivity and Born charges with their ground state (14 atoms, 60 k-points, further k-points of its own for the field's response, spin-polarised): 5.9 min on 32 vCPUs (Intel Xeon).", "Together these used 15 vCPU-hours."]}}